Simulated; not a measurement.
{"formula": "TaAl3", "space_group": "I4/mmm", "property": "Seebeck coefficient against doping and temperature", "of": {"carriers": "holes"}, "method": {"name": "Boltzmann equation at a constant relaxation time, on HSE06's bands with spin–orbit coupling, as our own script fitted them to its levels and r²SCAN's", "program": "The DFT code and BoltzTraP2 26.3.1", "known_error": "In our tests on five undoped semimetals at 300 K, it had the wrong sign in two, and missed the measured coefficients by 8 to 79 μV/K, while it gave another, Fe₂VAl, a false gap of about 1 eV. Our only test on a doped crystal whose bands overlap by over 0.1 eV in r²SCAN was Cu₃SbSe₄, which is really a semiconductor, and there it missed measured coefficients by up to 370 μV/K."}, "notes": ["BoltzTraP2 interpolated the bands from 753 k-points that symmetry leaves distinct, and misses further points near the edges by about 2 meV.", "Each mass is that of one parabolic band with as many holes and the same conductivity or Seebeck coefficient. Those are of the holes alone, and count the undoped crystal's own among them.", "The values without an axis are for grains of all orientations side by side.", "While one sign of carrier conducts, the coefficient depends on how the relaxation time changes with energy, and not on its length. The second set of values has scattering in proportion to the density of states, which in doped crystals missed measurements by more, nearly always falling short, and sometimes had the wrong sign. Among undoped semimetals it had the measured sign in CoSi, NbP, NbAs and TaAs, but on r²SCAN's bands not in Fe₂VAl.", "Doping only moves the Fermi level in the static crystal's bands, which is crude at 10²¹ per cm³. Phonon drag and polarons are left out, and whether the crystal can be so doped or so heated isn't calculated."], "caution": "Some of these results are doubtful; see the notes after them.", "structure": {"cell": {"a": 3.836, "c": 8.504}, "sites": [["Ta", "2a", 0, 0, 0], ["Al", "2b", 0, 0, 0.5], ["Al", "4d", 0, 0.5, 0.25]], "relaxed_in": "r²SCAN", "starting_structure": "a measured one from the Crystallography Open Database"}, "values": {"net_doping_per_cm3": [1e+18, 1e+19, 1e+20, 1e+21], "seebeck_coefficient_microvolt_per_K": {"300 K": [-16, -15, -11, 41], "600 K": [-6, -6, -1, 47], "900 K": [0, 0, 5, 48]}, "seebeck_coefficient_with_scattering_by_density_of_states_microvolt_per_K": {"300 K": [-69, -70, -70, 14], "600 K": [-70, -70, -72, -21], "900 K": [-65, -65, -66, -40]}, "seebeck_coefficient_by_axis_microvolt_per_K": {"a": {"300 K": [-5, -4, -1, 33], "600 K": [6, 7, 10, 41], "900 K": [13, 14, 18, 46]}, "c": {"300 K": [-53, -53, -49, 74], "600 K": [-41, -41, -33, 67], "900 K": [-32, -31, -24, 53]}}, "conductivity_over_relaxation_time_1e18_per_ohm_m_s": {"300 K": [51, 51, 49, 62], "600 K": [58, 58, 58, 68], "900 K": [65, 65, 65, 74]}, "conductivity_over_relaxation_time_by_axis_1e18_per_ohm_m_s": {"a": {"300 K": [59, 59, 58, 74], "600 K": [64, 64, 64, 77], "900 K": [69, 69, 69, 81]}, "c": {"300 K": [35, 35, 31, 38], "600 K": [46, 46, 44, 49], "900 K": [58, 58, 57, 59]}}, "undoped_seebeck_coefficient_microvolt_per_K": {"300 K": -16, "600 K": -6, "900 K": 0}, "undoped_seebeck_coefficient_with_scattering_by_density_of_states_microvolt_per_K": {"300 K": -69, "600 K": -70, "900 K": -65}, "undoped_seebeck_coefficient_by_axis_microvolt_per_K": {"a": {"300 K": -5, "600 K": 6, "900 K": 13}, "c": {"300 K": -53, "600 K": -41, "900 K": -32}}, "undoped_conductivity_over_relaxation_time_1e18_per_ohm_m_s": {"300 K": 51, "600 K": 58, "900 K": 65}, "undoped_conductivity_over_relaxation_time_by_axis_1e18_per_ohm_m_s": {"a": {"300 K": 59, "600 K": 64, "900 K": 69}, "c": {"300 K": 35, "600 K": 46, "900 K": 58}}, "undoped_carriers_of_each_sign_per_cm3": {"300 K": 3.1e+20, "600 K": 3.8e+20, "900 K": 4.6e+20}, "fermi_level_below_the_valence_band_top_eV": {"300 K": [0.34, 0.34, 0.35, 0.44], "600 K": [0.32, 0.32, 0.33, 0.44], "900 K": [0.3, 0.3, 0.31, 0.42]}, "conductivity_mass_in_electron_masses": {"300 K": [0.29, 0.29, 0.31, 0.47], "600 K": [0.34, 0.34, 0.36, 0.5], "900 K": [0.4, 0.4, 0.42, 0.54]}, "seebeck_mass_in_electron_masses": {"300 K": [0.59, 0.6, 0.69, 1.7], "600 K": [0.79, 0.8, 0.87, 1.4], "900 K": [0.94, 0.95, 0.99, 1.3]}, "highest_power_factor_over_relaxation_time_1e10_W_per_m_K2_s": {"300 K": 11, "600 K": 15, "900 K": 17}, "doping_at_that_power_factor_per_cm3": {"300 K": 1e+21, "600 K": 1e+21, "900 K": 1e+21}, "seebeck_coefficient_at_that_power_factor_microvolt_per_K": {"300 K": 41, "600 K": 47, "900 K": 48}, "overlap_of_these_bands_eV": 0.41}, "ground_state": {"method": "r²SCAN", "program": "dft", "energy_above_hull_meV_per_atom": 0, "magnetic_order": "none"}, "notes_on_the_results": {"notes": ["The bands are r²SCAN's, corrected by a fit to HSE06's own levels at 68 k-points. Near the edges the fit misses a point that is left out of it by about 7 meV, on average.", "The bands have an overlap of 0.41 eV, against an overlap of 0.41 eV in r²SCAN with spin–orbit coupling. A narrow gap or an overlap can change much with the method, and these results with it.", "Within 0.3 eV of their top, the valence bands have maxima at a point near k = (0, 0, 0.57) (2 valleys). Here k is in the reciprocal axes of the conventional cell. Valleys with a barrier of under 15 meV between them count as one.", "If the real crystal has a gap, even HSE06 may leave it too narrow or closed, since the structure was relaxed without one, which can move the bonds that set it.", "The undoped crystal's own electrons and holes change the coefficient by 10 μV/K or more up to 10²⁰ per cm³ at 300 K, up to 10²¹ at 600 K and up to 10²¹ at 900 K, and the second set's often at heavier doping and lower temperature too. Those values, of which some even have their sign reversed, hang on the overlap, and on giving electrons and holes the same relaxation time.", "The undoped values hang on the overlap, and the coefficient above all on the assumption that electrons and holes have the same relaxation time.", "The highest power factor is sought among the dopings of 10¹⁷ to 10²¹ per cm³ that give the coefficient the carriers' own sign, and leave the Fermi level within 0.5 eV of the overlap. At 300, 600 and 900 K it is still rising at one of those limits. At 300, 600 and 900 K its coefficient is under 100 μV/K in size, so the carriers' own conduction of heat would leave a poor thermoelectric."]}, "run_times": {"this_property": ["r²SCAN+SOC single point with band energies, 5 runs (4 atoms, 864 k-points): from 5 s (bands at 66 k-points) to 15 s (bands at 257 k-points) on 16 vCPUs, summing to 57 s.", "r²SCAN+SOC single point with band energies, 2 runs (4 atoms, 864 k-points): 12 s (bands at 32 k-points) and 18 s (bands at 20 k-points) on 4 vCPUs (Intel Xeon).", "Gaussian-process model of a hybrid's correction to the bands, 3 runs: 2 s each on 4 vCPUs (AMD EPYC), summing to 6 s.", "HSE06+SOC single point with band energies, 2 runs (4 atoms, 147 k-points, light settings): 2.8 min (bands at 28 k-points) and 4.4 min (bands at 20 k-points) on 16 vCPUs (AMD EPYC).", "BoltzTraP2, band interpolation and Boltzmann transport (4 atoms, 6 bands, 753 irreducible k-points): 41 s on 4 vCPUs (AMD EPYC).", "BoltzTraP2, band interpolation and search for valleys (4 atoms, 6 bands, 753 irreducible k-points): 34 s on 4 vCPUs (AMD EPYC).", "Together these used 2.3 vCPU-hours."]}}